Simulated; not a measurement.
{"formula": "CdZn2Te3", "space_group": "Cc", "property": "point defect", "of": {"defect": "interstitial Zn"}, "method": {"name": "r²SCAN+rVV10 supercell at one k-point, searched from several starting structures in PBEsol, corrected for its size, and set against HSE06's band edges", "program": "VASP 6.6.1, with our DFT code for the band edges and the permittivity, and pydefect 0.10.1 for the correction"}, "notes": ["Charges from +2 to −2 were calculated, in a supercell of 48 atoms whose images lie 11.6 Å apart. There, at one mean-value k-point, away from Γ, VASP relaxed twelve defect structures with PBEsol, and then, with r²SCAN+rVV10, the best at each charge that the defect held. A relaxation stops, often at its first step in the second functional, once it is predicted to gain under 4 meV more in the first or 8 meV in the second, and that gain is counted. One that runs out of steps may have up to 50 meV left. The size correction (after Kumagai and Oba) uses a static permittivity of 10.4 to 10.5 by axis.", "The remaining notes are on the crystal's structure and ground state.", "The gap in r²SCAN+rVV10 is typically 20 to 30% too narrow, by our tests.", "With spin–orbit coupling a gap in r²SCAN+rVV10 is usually too narrow, so it needn't be nearer the real one than the gap without."], "caution": "Some of these results are doubtful; see the notes after them.", "values": {"host_band_gap_eV": 2.01, "stable_charges": [2, 1, 0], "transition_levels": [{"charges": "+2/+1", "above_valence_band_eV": 1.26, "below_conduction_band_eV": 0.75}, {"charges": "+1/0", "above_valence_band_eV": 1.42, "below_conduction_band_eV": 0.59}], "formation_energy_with_fermi_level_at_valence_band_top_eV": {"+2": -0.07, "+1": 1.19, "0": 2.61, "-1": 4.98, "-2": 6.9}, "formation_energy_with_fermi_level_in_mid_gap_eV": 1.94, "growth_for_these_energies": {"favours_the_defect": "most", "chemical_potentials_from_elements_at_0_K_eV": {"Zn": -0.04}, "in_equilibrium_with": ["the phases into which the crystal would decompose, in its place", "elemental Cd", "solid CdTe from the Materials Project", "solid ZnTe from the Materials Project"]}, "opposite_growth": {"chemical_potentials_from_elements_at_0_K_eV": {"Zn": -1.07}, "in_equilibrium_with": ["the phases into which the crystal would decompose, in its place", "elemental Te", "solid ZnTe from the Materials Project"], "adds_to_formation_energy_eV": 1.03}, "unpaired_electrons": {"+2": 0, "+1": 1, "0": 0}, "capture_of_a_carrier": {"charge_before": 1, "captures": "hole", "zero_phonon_line_eV": 1.27, "relaxation_energy_eV": 0.33, "mean_phonon_energy_meV": null, "huang_rhys_factor": null, "classical_barrier_to_nonradiative_capture_eV": null, "emission_peak_if_radiative_eV": 0.94, "emission_width_at_300_K_eV": 0.31}}, "structure": {"cell": {"a": 7.614, "b": 13.23, "c": 7.596, "beta": 109.18}, "sites": [["Cd", "4a", 0, 0.086, 0], ["Zn", "4a", 0.0006, 0.4169, 0.0019], ["Zn", "4a", 0.0008, 0.2542, 0.5026], ["Te", "4a", 0.1092, 0.4183, 0.3699], ["Te", "4a", 0.133, 0.2598, 0.8716], ["Te", "4a", 0.1357, 0.0927, 0.3904]], "relaxed_in": "r²SCAN+rVV10", "starting_structure": "a calculated one from the Alexandria database"}, "ground_state": {"method": "r²SCAN+rVV10", "program": "our DFT code", "energy_above_hull_meV_per_atom": 5, "magnetic_order": "none"}, "notes_on_the_results": {"notes": ["Aligned by the mean electrostatic potential, HSE06's valence-band top lies 0.25 eV below r²SCAN+rVV10's, and its conduction-band bottom 0.21 eV above r²SCAN+rVV10's, whose gap is 1.56 eV with the supercell's settings. These values leave out spin–orbit coupling, which narrows the ground state's gap by 0.27 eV. Unless it is said below, a deep level stays put while those edges move, so its depth changes by that edge's shift.", "No negative state was found to be stable in the gap (though the crossing (0/−2) lies only 0.13 eV inside the conduction band).", "At a charge of +2, it has 4 Te at 2.69 to 2.73 Å, 2 Cd at 3.06 to 3.28 Å and 3 Zn at 3.19 to 3.27 Å. At a charge of +1, with one unpaired electron and 38% of the atoms' spin on one Zn, it has 4 Te at 2.78 to 2.83 Å, 4 Zn at 3.00 to 3.28 Å and 2 Cd at 3.10 to 3.24 Å. At a charge of 0, it has 3 Zn at 2.65 to 3.18 Å, 4 Te at 2.90 to 2.96 Å and 2 Cd at 2.93 to 3.22 Å.", "At a charge of −2 it or the atoms near it can rearrange, but the best such structure that was found misses being stable by 0.26 eV where it comes nearest: it has 1 Zn at 2.48 Å, 2 Cd at 2.62 to 2.84 Å and 1 Te at 2.68 Å, and one Zn atom has moved 1.5 Å off its site.", "These energies put the crystal 5 meV per atom above its competing phases of other formulas, which is within the functional's error, so it is taken as level with them, which narrows the chemical potentials' range or fixes them. From its element at 0 K, whatever else that would form, it costs 0.03 eV less.", "At a charge of +1 the defect can capture a hole from the valence-band top, which frees 1.27 eV. The atoms then rearrange, by 37.2 amu^½ Å in mass-weighted distance, and give 0.33 eV to phonons, so the emission peaks at 0.94 eV. Of that relaxation, 0.07 eV is the correction for the cell's size, mostly for the ions' polarisation beyond it. The motion and its forces are only those within the cell. An atom moves by 1.5 Å or more, so that distance is too long if a like site lies nearer. By the forces that set off that motion, the phonons' mean energy is 16 meV, and so the Huang–Rhys factor is 21. That makes the band 0.17 eV wide at half its height in the cold, and 0.31 eV at 300 K. The two states' parabolas cross 0.67 eV up, which is the classical barrier to capture without light. Any error in HSE06's gap passes into these energies. One pair of parabolas doesn't describe so long a move, so the phonons' energy, the Huang–Rhys factor and the barrier can't be trusted. In our tests in GaN, this method's emission peaks were 0.15 to 0.9 eV too low.", "With the Fermi level less than 0.04 eV above the valence-band top its energy is below zero, so it would form until it had pushed the Fermi level back.", "The charge +1 is stable by only 0.08 eV, which is within this method's error, so it may not be stable at all. Each charge's spin was chosen at a k-point that splits degenerate levels, and in PBEsol unless another came close there, so a higher one may be the true one. Only its likeliest places were calculated, so a lower one may have been missed. Only the nearest neighbours are listed, so longer bonds may be left out."], "on_the_method": {"known_error": "This sort of defect wasn't checked systematically, but donors' levels deeper than 0.1 eV were 0.4 eV from measured ones on average, and anion vacancies' 0.6 eV; formation energies were 0.5 eV off for Schottky and Frenkel pairs, nearly all in halides, and a like calculation of neutral oxygen vacancies was 0.8 eV off."}}, "run_times": {"this_property": ["Our DFT code, r²SCAN single point, 2 runs (12 atoms): 14 s (3×3×3 k-mesh) and 1.9 min (5×5×5 k-mesh) on 4 vCPUs.", "Our DFT code, r²SCAN single point with band energies (12 atoms, 3×3×3 k-mesh, bands at 72 k-points): 14 s on 16 vCPUs (AMD EPYC).", "Our DFT code, r²SCAN single point with band energies (12 atoms, 3×3×3 k-mesh, bands at 5 k-points): 17 s on 4 vCPUs (Intel Xeon Platinum 8488C).", "Our DFT code, HSE06 single point (12 atoms, 3×3×3 k-mesh): 80 s on 16 vCPUs (Intel Xeon).", "Our DFT code, r²SCAN single point with band energies (12 atoms, 4×4×4 k-mesh, bands at 4 k-points): 27 s on 4 vCPUs (Intel Xeon Platinum 8488C).", "Our DFT code, r²SCAN DFPT Γ-point phonons, permittivity and Born charges with their ground state (12 atoms, 36 k-points, 135-point k-mesh for the density and further k-points of its own for the field's response): 2.5 min on 16 vCPUs (AMD EPYC).", "pydefect, finite-size charge corrections, 17 runs: 2 to 3 s each on 4 vCPUs (AMD EPYC), summing to 36 s.", "Its runs, timed or not, include those on the perfect crystal, and any on an element, but not those behind its hull of competing phases."]}}